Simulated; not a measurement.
{"formula": "In5Te", "space_group": "Cm", "property": "optical response and colour of a metal", "method": {"name": "r²SCAN", "program": "dft", "known_error": "In our tests on 21 metals, its reflectance near 633 nm missed the measured one by 4 percentage points in the median, but by 19 to 28 in copper, TiN and AuAl₂, and in an earlier test by 38 in VN."}, "notes": ["The spectrum is that of independent particles, without local fields or spin–orbit coupling. The free electrons' damping isn't calculated, but taken as 0.1 eV. The transitions between bands are smeared by 0.1 eV, and their lifetimes, which would smooth peaks and dips, are left out.", "A reflectance is a flat surface's at normal incidence, and the colour is that of its mirror reflection in daylight. They and ε are means over polarisations. The film is free-standing and has that mean ε, and the sunlight is AM1.5G. The sphere is far smaller than the wavelength, and a value for a range is a mean over photon energy.", "The lowest plasmon is taken as the first energy at which ε₁ rises through zero with an ε₂ under 2, or under 5 if that zero is sharp. The strongest peak of energy loss can lie far higher. Over 8 eV ε₁ often grazes zero, so the plasmon can be many eV wide, and another zero could have counted. Its energy hasn't been tested against measurement."], "caution": "The crystal's structure or ground state is in some doubt; see the notes after the results.", "values": {"unscreened_plasma_energy_of_free_electrons_eV": 5.19, "least_unscreened_plasma_energy_over_polarisations_eV": 4.16, "polarisation_of_plasmon_and_onset": "in the direction in which the crystal conducts best", "lowest_plasmon_eV": 12.03, "interband_onset_eV": null, "reflectance_percent": {"450 nm": 74, "550 nm": 74, "633 nm": 73, "650 nm": 73}, "permittivity_at_633_nm": {"ε1": -18, "ε2": 24}, "interband_ε2": {"0.5 eV": 91, "0.75 eV": 75, "1 eV": 65, "1.25 eV": 51, "1.5 eV": 39, "2 eV": 23, "3 eV": 9.8, "5 eV": 3.1}, "plasmonic_quality_−ε1/ε2_at_633_nm": 0.74, "colour_CIELAB": {"L*": 89, "a*": -1, "b*": 0, "C*": 1}, "sunlight_absorbed_by_an_opaque_piece_percent": 25, "daylight_through_a_10_nm_film_percent": 16, "width_of_hyperbolic_range_eV": 0.0, "absorption_of_a_small_sphere_in_water_um2_per_um3": {"400 to 700 nm": 11, "700 to 1350 nm": 2.8}, "mean_interband_ε2_from_800_to_2500_nm": 63}, "structure": {"cell": {"a": 12.706, "b": 4.119, "c": 8.027, "beta": 123.53}, "sites": [["In", "2a", 0, 0, 0], ["In", "2a", 0.1116, 0, 0.7531], ["In", "2a", 0.3175, 0, 0.6595], ["In", "2a", 0.4592, 0, 0.4132], ["In", "2a", 0.7849, 0, 1.0691], ["Te", "2a", 0.6641, 0, 0.3203]], "relaxed_in": "r²SCAN", "starting_structure": "a calculated one from the Alexandria database"}, "ground_state": {"method": "r²SCAN", "program": "dft", "energy_above_hull_meV_per_atom": 84, "magnetic_order": "none"}, "notes_on_the_results": {"notes": ["The free electrons' plasma energy is 5.19 eV (5.7 at 8° from a, 5.6 along b and 4.2 nearly perpendicular to the ab plane). The plasmon is given for light polarised in the direction in which the crystal conducts best. With the transitions between bands, the lowest plasmon lies at 12.03 eV, where that polarisation's ε₁ rises through zero and ε₂, with the free electrons' part, is 0.34.", "For light polarised in the direction in which the crystal conducts best, the ε₂ of the transitions between bands is already over 1 at 0.3 eV, the lowest energy that is looked at, so no onset is given. A clear window, in which it stays under 1 just above the plasmon, is looked for only where the plasmon lies under 5 eV.", "At 633 nm, by axis, ε is −23 + 21i along b, −23 + 25i at 45° from c and −7.7 + 27i at 11° from a. Depending on the polarisation, the reflectance runs from 64 to 78%, a contrast of 14 points.", "The absorption of a small sphere of it in water has no strong, clear peak between 0.5 and 5 eV, but rises to 159 μm² per μm³ by 5 eV. The sphere's plasmon needs ε₁ near −3.5 and a small ε₂.", "The remaining notes are on the crystal's structure and ground state.", "The crystal's relaxation moved far from the starting structure."]}, "run_times": {"this_property": ["r²SCAN single point with independent-particle optics (6 atoms, 384 k-points, 48 empty bands): 57 min on 4 vCPUs (AMD EPYC)."]}}